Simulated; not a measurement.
{"material": "amorphous Hf₀.₉Sc₀.₁O₁.₉₅ on GaN", "family": "amorphous insulators on GaN and silicon carbide", "design": {"channel": "GaN", "host": "Hf", "guest": "Sc", "share": 0.1, "nitrogen": 0}, "what": "one periodic stack of amorphous Hf₀.₉Sc₀.₁O₁.₉₅ and GaN(0001), with two interfaces", "formula": "Ga120Hf32Sc4H18N120O79", "method": "Quenched from the melt with the learned potential PET-MAD, and partly relaxed in r²SCAN with the channel's inner planes held. The barriers use this stack's line-up, HSE06 edges for the channel, and dielectric-dependent PBE0 edges for the vibrating glass. The channel is two mirrored halves, whose backs are capped with hydrogen and face each other across a gap.", "check_against_measurements": {"summary": "Barriers for holes were compared with 18 photoemission values from three groups, mostly of simple oxides on GaN. A change of insulator within one group's values was 0.63 eV off, against 1.03 eV for predicting no change, but among the metal oxides alone it was hardly better than predicting no change. Barriers for electrons failed the same check (1.6 eV off, no better than no change), and oxynitrides, the interface's own dipole and the other properties are unchecked.", "properties": {"barrier for holes": {"bar": "missed, with an error in a change of 0.63 eV, where 0.5 was allowed and predicting no change gives 1.03", "least_change_taken_as_resolved": "0.65 eV"}}, "failed": {"barrier for electrons": "an error in a change of 1.63 eV, against a bar of 0.50 and 1.60 for predicting no change"}}, "known_limit": "Against 12 measured cases on GaN and SiC, ten of this method's conduction edges were within about 0.8 eV, as often high as low. MgO's was about 3 eV too low, and that of an oxide of Al and Ti 1.5 eV too high. So a change in the barrier for electrons between insulators was no better than predicting none.", "caveats": ["By our own rule, a cell is partly crystallised if its cations' strongest Bragg peak is over half a perfect crystal's. Glassy ones have 0.15 to 0.4 of it, and some lie between.", "The hybrid's gaps of these glasses can miss those of real films by about 2 eV either way. Silica's is 9.9 eV against a measured 8.9 (Afanas'ev and Stesmans, 2000), and MgO's barriers on GaN are 2.3 eV for holes and 0.1 for electrons, against a measured 1.2 and 2.8 (Supardan and colleagues, 2019)."], "against_photoemission": "This very pair wasn't compared. In the check's HfO₂ on GaN, the barrier for holes is 0.31 eV above the median of 2 series of measurements (whose values span 1.3 eV). This design may miss by another amount.", "quench_ps": 13.8, "partly_crystallised": false, "strongest_bragg_peak_of_the_cations": 0.277, "barriers_ev": {"electrons": 1.829, "holes": 1.077}, "r2scan_gap_at_one_k_point_ev": 2.376, "largest_force_left_ev_angstrom": 0.071, "structure_from_learned_potential": {"lattice_angstrom": [[9.567, 5.524, 0.0], [-9.567, 5.524, 0.0], [0.0, 0.0, 44.86]], "sites_fractional": [["Ga", 0.9953, 0.4966, 0.6248], ["Ga", 0.1673, 0.8382, 0.6258], ["Ga", 0.0011, 0.0042, 0.624], ["Ga", 0.1615, 0.333, 0.6267], ["Ga", 0.3276, 0.6717, 0.6272], ["Ga", 0.3387, 0.1692, 0.6226], ["Ga", 0.5005, 0.5019, 0.6266], ["Ga", 0.6674, 0.8309, 0.6233], ["Ga", 0.4958, 0.9972, 0.6244], ["Ga", 0.6655, 0.3337, 0.6259], ["Ga", 0.8355, 0.6659, 0.6262], ["Ga", 0.828, 0.1626, 0.6249], ["N", 0.1611, 0.6674, 0.6114], ["N", 0.3338, 0.0002, 0.6096], ["N", 0.1705, 0.1722, 0.6108], ["N", 0.3313, 0.503, 0.6139], ["N", 0.498, 0.83, 0.6112], ["N", 0.5029, 0.3387, 0.6104], ["N", 0.6678, 0.6646, 0.6112], ["N", 0.8322, 0.9992, 0.6102], ["N", 0.6632, 0.1657, 0.6116], ["N", 0.8312, 0.4992, 0.611], ["N", 0.9989, 0.8348, 0.6117], ["N", 0.9946, 0.3295, 0.6108], ["Ga", 0.166, 0.6669, 0.5678], ["Ga", 0.3332, 0.9996, 0.5668], ["Ga", 0.1673, 0.168, 0.5674], ["Ga", 0.3332, 0.5006, 0.5688], ["Ga", 0.4991, 0.8323, 0.5675], ["Ga", 0.5011, 0.3348, 0.5673], ["Ga", 0.667, 0.6657, 0.5676], ["Ga", 0.8333, 0.0001, 0.567], ["Ga", 0.6663, 0.1668, 0.5677], ["Ga", 0.8331, 0.5, 0.5676], ["Ga", 0.9999, 0.8331, 0.5679], ["Ga", 0.9995, 0.3328, 0.5675], ["N", 0.0, 0.5, 0.5533], ["N", 0.1667, 0.8333, 0.5533], ["N", 0.0, 0.0, 0.5533], ["N", 0.1667, 0.3333, 0.5533], ["N", 0.3333, 0.6667, 0.5533], ["N", 0.3333, 0.1667, 0.5533], ["N", 0.5, 0.5, 0.5533], ["N", 0.6667, 0.8333, 0.5533], ["N", 0.5, 0.0, 0.5533], ["N", 0.6667, 0.3333, 0.5533], ["N", 0.8333, 0.6667, 0.5533], ["N", 0.8333, 0.1667, 0.5533], ["Ga", 0.0, 0.5, 0.5097], ["Ga", 0.1667, 0.8333, 0.5097], ["Ga", 0.0, 0.0, 0.5097], ["Ga", 0.1667, 0.3333, 0.5097], ["Ga", 0.3333, 0.6667, 0.5097], ["Ga", 0.3333, 0.1667, 0.5097], ["Ga", 0.5, 0.5, 0.5097], ["Ga", 0.6667, 0.8333, 0.5097], ["Ga", 0.5, 0.0, 0.5097], ["Ga", 0.6667, 0.3333, 0.5097], ["Ga", 0.8333, 0.6667, 0.5097], ["Ga", 0.8333, 0.1667, 0.5097], ["N", 0.1667, 0.6667, 0.4954], ["N", 0.3333, 1.0, 0.4954], ["N", 0.1667, 0.1667, 0.4954], ["N", 0.3333, 0.5, 0.4954], ["N", 0.5, 0.8333, 0.4954], ["N", 0.5, 0.3333, 0.4954], ["N", 0.6667, 0.6667, 0.4954], ["N", 0.8333, 1.0, 0.4954], ["N", 0.6667, 0.1667, 0.4954], ["N", 0.8333, 0.5, 0.4954], ["N", 0.0, 0.8333, 0.4954], ["N", 1.0, 0.3333, 0.4954], ["Ga", 0.1667, 0.6667, 0.4518], ["Ga", 0.3333, 1.0, 0.4518], ["Ga", 0.1667, 0.1667, 0.4518], ["Ga", 0.3333, 0.5, 0.4518], ["Ga", 0.5, 0.8333, 0.4518], ["Ga", 0.5, 0.3333, 0.4518], ["Ga", 0.6667, 0.6667, 0.4518], ["Ga", 0.8333, 1.0, 0.4518], ["Ga", 0.6667, 0.1667, 0.4518], ["Ga", 0.8333, 0.5, 0.4518], ["Ga", 0.0, 0.8333, 0.4518], ["Ga", 1.0, 0.3333, 0.4518], ["N", 0.0, 0.5, 0.4375], ["N", 0.1667, 0.8333, 0.4375], ["N", 0.0, 0.0, 0.4375], ["N", 0.1667, 0.3333, 0.4375], ["N", 0.3333, 0.6667, 0.4375], ["N", 0.3333, 0.1667, 0.4375], ["N", 0.5, 0.5, 0.4375], ["N", 0.6667, 0.8333, 0.4375], ["N", 0.5, 0.0, 0.4375], ["N", 0.6667, 0.3333, 0.4375], ["N", 0.8333, 0.6667, 0.4375], ["N", 0.8333, 0.1667, 0.4375], ["Ga", 0.0, 0.5, 0.3939], ["Ga", 0.1667, 0.8333, 0.3939], ["Ga", 0.0, 0.0, 0.3939], ["Ga", 0.1667, 0.3333, 0.3939], ["Ga", 0.3333, 0.6667, 0.3939], ["Ga", 0.3333, 0.1667, 0.3939], ["Ga", 0.5, 0.5, 0.3939], ["Ga", 0.6667, 0.8333, 0.3939], ["Ga", 0.5, 0.0, 0.3939], ["Ga", 0.6667, 0.3333, 0.3939], ["Ga", 0.8333, 0.6667, 0.3939], ["Ga", 0.8333, 0.1667, 0.3939], ["N", 0.1667, 0.6667, 0.3796], ["N", 0.3333, 1.0, 0.3796], ["N", 0.1667, 0.1667, 0.3796], ["N", 0.3333, 0.5, 0.3796], ["N", 0.5, 0.8333, 0.3796], ["N", 0.5, 0.3333, 0.3796], ["N", 0.6667, 0.6667, 0.3796], ["N", 0.8333, 1.0, 0.3796], ["N", 0.6667, 0.1667, 0.3796], ["N", 0.8333, 0.5, 0.3796], ["N", 0.0, 0.8333, 0.3796], ["N", 1.0, 0.3333, 0.3796], ["H", 0.3333, 1.0, 0.3569], ["H", 0.1667, 0.1667, 0.3569], ["H", 0.3333, 0.5, 0.3569], ["H", 0.5, 0.8333, 0.3569], ["H", 0.6667, 0.6667, 0.3569], ["H", 0.6667, 0.1667, 0.3569], ["H", 0.8333, 0.5, 0.3569], ["H", 0.0, 0.8333, 0.3569], ["H", 1.0, 0.3333, 0.3569], ["Ga", 0.9979, 0.4964, 0.9993], ["Ga", 0.1672, 0.8324, 0.0036], ["Ga", 0.0014, 0.0004, 0.0002], ["Ga", 0.1666, 0.3345, 0.9992], ["Ga", 0.334, 0.6644, 0.9988], ["Ga", 0.3332, 0.165, 0.0007], ["Ga", 0.4974, 0.4985, 0.9986], ["Ga", 0.6698, 0.8318, 0.9994], ["Ga", 0.5009, 0.9979, 0.0014], ["Ga", 0.6647, 0.331, 0.9992], ["Ga", 0.8287, 0.6634, 0.999], ["Ga", 0.8323, 0.1638, 0.0028], ["N", 0.1671, 0.6636, 0.0137], ["N", 0.3354, 0.0003, 0.0155], ["N", 0.1675, 0.167, 0.0137], ["N", 0.3345, 0.5, 0.0142], ["N", 0.5019, 0.831, 0.0139], ["N", 0.4993, 0.3335, 0.0137], ["N", 0.6637, 0.6634, 0.0135], ["N", 0.8335, 0.9962, 0.0149], ["N", 0.6645, 0.1659, 0.0149], ["N", 0.8303, 0.499, 0.0137], ["N", 0.9965, 0.8301, 0.0144], ["N", 0.0003, 0.3314, 0.015], ["Ga", 0.167, 0.6653, 0.0577], ["Ga", 0.3342, 0.0007, 0.0586], ["Ga", 0.1668, 0.1671, 0.0576], ["Ga", 0.3339, 0.5001, 0.0575], ["Ga", 0.5003, 0.8325, 0.0576], ["Ga", 0.5004, 0.3341, 0.0575], ["Ga", 0.6661, 0.666, 0.0574], ["Ga", 0.8332, 0.9989, 0.0582], ["Ga", 0.6662, 0.1671, 0.0582], ["Ga", 0.833, 0.5001, 0.0573], ["Ga", 0.9986, 0.8326, 0.058], ["Ga", 0.0008, 0.3336, 0.058], ["N", 0.0, 0.5, 0.0722], ["N", 0.1667, 0.8333, 0.0722], ["N", 0.0, 0.0, 0.0722], ["N", 0.1667, 0.3333, 0.0722], ["N", 0.3333, 0.6667, 0.0722], ["N", 0.3333, 0.1667, 0.0722], ["N", 0.5, 0.5, 0.0722], ["N", 0.6667, 0.8333, 0.0722], ["N", 0.5, 0.0, 0.0722], ["N", 0.6667, 0.3333, 0.0722], ["N", 0.8333, 0.6667, 0.0722], ["N", 0.8333, 0.1667, 0.0722], ["Ga", 0.0, 0.5, 0.1158], ["Ga", 0.1667, 0.8333, 0.1158], ["Ga", 0.0, 0.0, 0.1158], ["Ga", 0.1667, 0.3333, 0.1158], ["Ga", 0.3333, 0.6667, 0.1158], ["Ga", 0.3333, 0.1667, 0.1158], ["Ga", 0.5, 0.5, 0.1158], ["Ga", 0.6667, 0.8333, 0.1158], ["Ga", 0.5, 0.0, 0.1158], ["Ga", 0.6667, 0.3333, 0.1158], ["Ga", 0.8333, 0.6667, 0.1158], ["Ga", 0.8333, 0.1667, 0.1158], ["N", 0.1667, 0.6667, 0.1301], ["N", 0.3333, 1.0, 0.1301], ["N", 0.1667, 0.1667, 0.1301], ["N", 0.3333, 0.5, 0.1301], ["N", 0.5, 0.8333, 0.1301], ["N", 0.5, 0.3333, 0.1301], ["N", 0.6667, 0.6667, 0.1301], ["N", 0.8333, 1.0, 0.1301], ["N", 0.6667, 0.1667, 0.1301], ["N", 0.8333, 0.5, 0.1301], ["N", 0.0, 0.8333, 0.1301], ["N", 1.0, 0.3333, 0.1301], ["Ga", 0.1667, 0.6667, 0.1737], ["Ga", 0.3333, 1.0, 0.1737], ["Ga", 0.1667, 0.1667, 0.1737], ["Ga", 0.3333, 0.5, 0.1737], ["Ga", 0.5, 0.8333, 0.1737], ["Ga", 0.5, 0.3333, 0.1737], ["Ga", 0.6667, 0.6667, 0.1737], ["Ga", 0.8333, 1.0, 0.1737], ["Ga", 0.6667, 0.1667, 0.1737], ["Ga", 0.8333, 0.5, 0.1737], ["Ga", 0.0, 0.8333, 0.1737], ["Ga", 1.0, 0.3333, 0.1737], ["N", 0.0, 0.5, 0.188], ["N", 0.1667, 0.8333, 0.188], ["N", 0.0, 0.0, 0.188], ["N", 0.1667, 0.3333, 0.188], ["N", 0.3333, 0.6667, 0.188], ["N", 0.3333, 0.1667, 0.188], ["N", 0.5, 0.5, 0.188], ["N", 0.6667, 0.8333, 0.188], ["N", 0.5, 0.0, 0.188], ["N", 0.6667, 0.3333, 0.188], ["N", 0.8333, 0.6667, 0.188], ["N", 0.8333, 0.1667, 0.188], ["Ga", 0.0, 0.5, 0.2316], ["Ga", 0.1667, 0.8333, 0.2316], ["Ga", 0.0, 0.0, 0.2316], ["Ga", 0.1667, 0.3333, 0.2316], ["Ga", 0.3333, 0.6667, 0.2316], ["Ga", 0.3333, 0.1667, 0.2316], ["Ga", 0.5, 0.5, 0.2316], ["Ga", 0.6667, 0.8333, 0.2316], ["Ga", 0.5, 0.0, 0.2316], ["Ga", 0.6667, 0.3333, 0.2316], ["Ga", 0.8333, 0.6667, 0.2316], ["Ga", 0.8333, 0.1667, 0.2316], ["N", 0.1667, 0.6667, 0.2458], ["N", 0.3333, 1.0, 0.2458], ["N", 0.1667, 0.1667, 0.2458], ["N", 0.3333, 0.5, 0.2458], ["N", 0.5, 0.8333, 0.2458], ["N", 0.5, 0.3333, 0.2458], ["N", 0.6667, 0.6667, 0.2458], ["N", 0.8333, 1.0, 0.2458], ["N", 0.6667, 0.1667, 0.2458], ["N", 0.8333, 0.5, 0.2458], ["N", 0.0, 0.8333, 0.2458], ["N", 1.0, 0.3333, 0.2458], ["H", 0.3333, 1.0, 0.2686], ["H", 0.1667, 0.1667, 0.2686], ["H", 0.3333, 0.5, 0.2686], ["H", 0.5, 0.8333, 0.2686], ["H", 0.6667, 0.6667, 0.2686], ["H", 0.6667, 0.1667, 0.2686], ["H", 0.8333, 0.5, 0.2686], ["H", 0.0, 0.8333, 0.2686], ["H", 1.0, 0.3333, 0.2686], ["O", 0.7593, 0.6933, 0.8754], ["Hf", 0.1488, 0.7036, 0.8872], ["Hf", 0.1553, 0.518, 0.6936], ["O", 0.6835, 0.9774, 0.9089], ["Hf", 0.3569, 0.4019, 0.8144], ["O", 0.2818, 0.8094, 0.8495], ["O", 0.6513, 0.3143, 0.9574], ["O", 0.3693, 0.1789, 0.6633], ["O", 0.5148, 0.99, 0.7208], ["O", 0.8723, 0.8724, 0.9116], ["O", 0.3895, 0.8705, 0.9044], ["O", 0.582, 0.7678, 0.7191], ["O", 0.8184, 0.368, 0.8968], ["O", 0.9691, 0.6555, 0.9117], ["O", 0.9239, 0.1831, 0.7887], ["Hf", 0.2878, 0.1981, 0.8729], ["O", 0.8362, 0.6551, 0.6681], ["O", 0.6657, 0.0209, 0.7768], ["Hf", 0.5017, 0.331, 0.9328], ["O", 0.9559, 0.2285, 0.9126], ["O", 0.0702, 0.6254, 0.8093], ["O", 0.8303, 0.7973, 0.7259], ["O", 0.9058, 0.2851, 0.8383], ["Hf", 0.8638, 0.0454, 0.9318], ["Hf", 0.8338, 0.4688, 0.6966], ["O", 0.802, 0.1187, 0.6663], ["O", 0.4873, 0.9641, 0.6654], ["Sc", 0.9023, 0.4426, 0.8166], ["Hf", 0.3382, 0.9945, 0.9355], ["Hf", 0.9307, 0.8936, 0.863], ["O", 0.2783, 0.7107, 0.7265], ["O", 0.4323, 0.1507, 0.9031], ["Hf", 0.6336, 0.1651, 0.7494], ["O", 0.1933, 0.2438, 0.8371], ["O", 0.6833, 0.2471, 0.7947], ["Sc", 0.833, 0.3195, 0.9391], ["O", 0.3543, 0.1607, 0.9591], ["Hf", 0.045, 0.0997, 0.8043], ["O", 0.4418, 0.28, 0.7954], ["Hf", 0.3374, 0.2458, 0.7558], ["O", 0.3577, 0.666, 0.9574], ["Hf", 0.6995, 0.6801, 0.6931], ["O", 0.4586, 0.3673, 0.8487], ["O", 0.6796, 0.8354, 0.9571], ["O", 0.0557, 0.0759, 0.7194], ["Hf", 0.1426, 0.8224, 0.8181], ["O", 0.9718, 0.4739, 0.9599], ["Hf", 0.5006, 0.3351, 0.6919], ["O", 0.4987, 0.4901, 0.9559], ["Hf", 0.3193, 0.8659, 0.6966], ["O", 0.8235, 0.6856, 0.9571], ["O", 0.9771, 0.4766, 0.6659], ["Hf", 0.7489, 0.1018, 0.8201], ["O", 0.1913, 0.2906, 0.7826], ["O", 0.4258, 0.4614, 0.7635], ["O", 0.7693, 0.2998, 0.7222], ["O", 0.0132, 0.7573, 0.8579], ["Hf", 0.5221, 0.8379, 0.9328], ["O", 0.1939, 0.8866, 0.6656], ["O", 0.2952, 0.8199, 0.7885], ["O", 0.9556, 0.4466, 0.7719], ["Hf", 0.6397, 0.9582, 0.6899], ["Hf", 0.0264, 0.9105, 0.7456], ["O", 0.3387, 0.34, 0.9071], ["Hf", 0.302, 0.4928, 0.9292], ["O", 0.5531, 0.9162, 0.8357], ["O", 0.6659, 0.3376, 0.6674], ["O", 0.6745, 0.5016, 0.7132], ["O", 0.0227, 0.0424, 0.6642], ["Hf", 0.0063, 0.8285, 0.9372], ["O", 0.0204, 0.5799, 0.7191], ["Sc", 0.1902, 0.0602, 0.6877], ["O", 0.3186, 0.5055, 0.7077], ["Hf", 0.8275, 0.546, 0.8777], ["O", 0.1725, 0.8607, 0.9628], ["O", 0.7446, 0.4568, 0.8366], ["O", 0.6724, 0.8197, 0.6651], ["O", 0.7915, 0.044, 0.7216], ["Sc", 0.9827, 0.358, 0.8794], ["Hf", 0.4598, 0.9915, 0.8658], ["O", 0.3124, 0.2553, 0.7116], ["O", 0.3687, 0.09, 0.846], ["O", 0.0377, 0.3305, 0.7203], ["Hf", 0.6868, 0.6743, 0.9201], ["O", 0.0409, 0.7765, 0.7733], ["Hf", 0.4151, 0.7597, 0.8102], ["O", 0.2263, 0.5437, 0.7697], ["O", 0.4987, 0.2268, 0.7377], ["O", 0.6575, 0.4841, 0.9086], ["O", 0.0566, 0.9452, 0.8248], ["O", 0.5246, 0.504, 0.6683], ["Hf", 0.7189, 0.893, 0.7548], ["O", 0.8958, 0.9379, 0.7755], ["O", 0.8104, 0.1438, 0.9624], ["O", 0.0917, 0.0585, 0.8818], ["Hf", 0.0544, 0.3439, 0.7638], ["O", 0.1833, 0.5406, 0.9016], ["O", 0.3632, 0.5758, 0.8265], ["Hf", 0.5631, 0.2756, 0.828], ["O", 0.2855, 0.6875, 0.6678], ["O", 0.4799, 0.9687, 0.9596], ["Hf", 0.9758, 0.163, 0.6925], ["O", 0.537, 0.7497, 0.7779], ["O", 0.8626, 0.0073, 0.8361], ["Hf", 0.4027, 0.6105, 0.7431], ["O", 0.0068, 0.5372, 0.862], ["O", 0.2011, 0.9325, 0.7203], ["O", 0.1743, 0.0647, 0.7731], ["O", 0.5042, 0.6638, 0.9114], ["O", 0.187, 0.3632, 0.9593], ["O", 0.1749, 0.8937, 0.9074], ["Hf", 0.1171, 0.6514, 0.7616], ["O", 0.6338, 0.1593, 0.8507], ["O", 0.9976, 0.9968, 0.9587], ["O", 0.1204, 0.3344, 0.667]]}, "structure_after_r2scan": {"lattice_angstrom": [[9.567, 5.524, 0.0], [-9.567, 5.524, 0.0], [0.0, 0.0, 44.86]], "sites_fractional": [["Ga", 0.9963, 0.4967, 0.6251], ["Ga", 0.1684, 0.8385, 0.6261], ["Ga", 0.0024, 0.005, 0.6242], ["Ga", 0.1627, 0.3333, 0.6268], ["Ga", 0.3287, 0.6717, 0.6273], ["Ga", 0.34, 0.1694, 0.623], ["Ga", 0.5018, 0.5021, 0.6268], ["Ga", 0.6686, 0.8311, 0.6235], ["Ga", 0.4971, 0.9974, 0.6245], ["Ga", 0.6667, 0.334, 0.6262], ["Ga", 0.8366, 0.6664, 0.6264], ["Ga", 0.8294, 0.163, 0.625], ["N", 0.1622, 0.6677, 0.6115], ["N", 0.335, 0.0004, 0.6097], ["N", 0.172, 0.1726, 0.6109], ["N", 0.3325, 0.5034, 0.6139], ["N", 0.4992, 0.8302, 0.6112], ["N", 0.5042, 0.339, 0.6107], ["N", 0.6688, 0.6648, 0.6112], ["N", 0.8334, 0.9996, 0.6102], ["N", 0.6644, 0.166, 0.6117], ["N", 0.8323, 0.4996, 0.6112], ["N", 0.0002, 0.8355, 0.6118], ["N", 0.9958, 0.3298, 0.6109], ["Ga", 0.1661, 0.667, 0.568], ["Ga", 0.3334, 0.9997, 0.567], ["Ga", 0.1676, 0.1682, 0.5675], ["Ga", 0.3333, 0.5006, 0.5689], ["Ga", 0.4993, 0.8324, 0.5677], ["Ga", 0.5013, 0.3348, 0.5675], ["Ga", 0.6671, 0.6658, 0.5678], ["Ga", 0.8335, 0.0002, 0.5671], ["Ga", 0.6664, 0.1669, 0.5679], ["Ga", 0.8331, 0.5, 0.5678], ["Ga", 1.0, 0.8332, 0.568], ["Ga", 0.9995, 0.3328, 0.5676], ["N", 0.0, 0.5, 0.5533], ["N", 0.1667, 0.8333, 0.5533], ["N", 0.0, 0.0, 0.5533], ["N", 0.1667, 0.3333, 0.5533], ["N", 0.3333, 0.6667, 0.5533], ["N", 0.3333, 0.1667, 0.5533], ["N", 0.5, 0.5, 0.5533], ["N", 0.6667, 0.8333, 0.5533], ["N", 0.5, 0.0, 0.5533], ["N", 0.6667, 0.3333, 0.5533], ["N", 0.8333, 0.6667, 0.5533], ["N", 0.8333, 0.1667, 0.5533], ["Ga", 0.0, 0.5, 0.5097], ["Ga", 0.1667, 0.8333, 0.5097], ["Ga", 0.0, 0.0, 0.5097], ["Ga", 0.1667, 0.3333, 0.5097], ["Ga", 0.3333, 0.6667, 0.5097], ["Ga", 0.3333, 0.1667, 0.5097], ["Ga", 0.5, 0.5, 0.5097], ["Ga", 0.6667, 0.8333, 0.5097], ["Ga", 0.5, 0.0, 0.5097], ["Ga", 0.6667, 0.3333, 0.5097], ["Ga", 0.8333, 0.6667, 0.5097], ["Ga", 0.8333, 0.1667, 0.5097], ["N", 0.1667, 0.6667, 0.4954], ["N", 0.3333, 1.0, 0.4954], ["N", 0.1667, 0.1667, 0.4954], ["N", 0.3333, 0.5, 0.4954], ["N", 0.5, 0.8333, 0.4954], ["N", 0.5, 0.3333, 0.4954], ["N", 0.6667, 0.6667, 0.4954], ["N", 0.8333, 1.0, 0.4954], ["N", 0.6667, 0.1667, 0.4954], ["N", 0.8333, 0.5, 0.4954], ["N", 0.0, 0.8333, 0.4954], ["N", 1.0, 0.3333, 0.4954], ["Ga", 0.1667, 0.6667, 0.4518], ["Ga", 0.3333, 1.0, 0.4518], ["Ga", 0.1667, 0.1667, 0.4518], ["Ga", 0.3333, 0.5, 0.4518], ["Ga", 0.5, 0.8333, 0.4518], ["Ga", 0.5, 0.3333, 0.4518], ["Ga", 0.6667, 0.6667, 0.4518], ["Ga", 0.8333, 1.0, 0.4518], ["Ga", 0.6667, 0.1667, 0.4518], ["Ga", 0.8333, 0.5, 0.4518], ["Ga", 0.0, 0.8333, 0.4518], ["Ga", 1.0, 0.3333, 0.4518], ["N", 0.0, 0.5, 0.4375], ["N", 0.1667, 0.8333, 0.4375], ["N", 0.0, 0.0, 0.4375], ["N", 0.1667, 0.3333, 0.4375], ["N", 0.3333, 0.6667, 0.4375], ["N", 0.3333, 0.1667, 0.4375], ["N", 0.5, 0.5, 0.4375], ["N", 0.6667, 0.8333, 0.4375], ["N", 0.5, 0.0, 0.4375], ["N", 0.6667, 0.3333, 0.4375], ["N", 0.8333, 0.6667, 0.4375], ["N", 0.8333, 0.1667, 0.4375], ["Ga", 0.0, 0.5, 0.3939], ["Ga", 0.1667, 0.8333, 0.3939], ["Ga", 0.0, 0.0, 0.3939], ["Ga", 0.1667, 0.3333, 0.3939], ["Ga", 0.3333, 0.6667, 0.3939], ["Ga", 0.3333, 0.1667, 0.3939], ["Ga", 0.5, 0.5, 0.3939], ["Ga", 0.6667, 0.8333, 0.3939], ["Ga", 0.5, 0.0, 0.3939], ["Ga", 0.6667, 0.3333, 0.3939], ["Ga", 0.8333, 0.6667, 0.3939], ["Ga", 0.8333, 0.1667, 0.3939], ["N", 0.1667, 0.6667, 0.3796], ["N", 0.3333, 1.0, 0.3796], ["N", 0.1667, 0.1667, 0.3796], ["N", 0.3333, 0.5, 0.3796], ["N", 0.5, 0.8333, 0.3796], ["N", 0.5, 0.3333, 0.3796], ["N", 0.6667, 0.6667, 0.3796], ["N", 0.8333, 1.0, 0.3796], ["N", 0.6667, 0.1667, 0.3796], ["N", 0.8333, 0.5, 0.3796], ["N", 0.0, 0.8333, 0.3796], ["N", 1.0, 0.3333, 0.3796], ["H", 0.3333, 1.0, 0.3569], ["H", 0.1667, 0.1667, 0.3569], ["H", 0.3333, 0.5, 0.3569], ["H", 0.5, 0.8333, 0.3569], ["H", 0.6667, 0.6667, 0.3569], ["H", 0.6667, 0.1667, 0.3569], ["H", 0.8333, 0.5, 0.3569], ["H", 0.0, 0.8333, 0.3569], ["H", 1.0, 0.3333, 0.3569], ["Ga", 0.9985, 0.4974, 0.9992], ["Ga", 0.1678, 0.834, 0.0033], ["Ga", 0.0018, 0.0018, 0.0001], ["Ga", 0.1675, 0.3357, 0.999], ["Ga", 0.3348, 0.6651, 0.9988], ["Ga", 0.3343, 0.1663, 0.0007], ["Ga", 0.4981, 0.4995, 0.9986], ["Ga", 0.6703, 0.8331, 0.9993], ["Ga", 0.5012, 0.9986, 0.0013], ["Ga", 0.6655, 0.3322, 0.9993], ["Ga", 0.8297, 0.6651, 0.9986], ["Ga", 0.8328, 0.1648, 0.0027], ["N", 0.168, 0.6651, 0.0136], ["N", 0.3361, 0.0014, 0.0154], ["N", 0.1685, 0.1681, 0.0137], ["N", 0.3352, 0.5009, 0.0142], ["N", 0.5024, 0.8319, 0.0139], ["N", 0.5003, 0.3347, 0.0138], ["N", 0.6646, 0.6648, 0.0134], ["N", 0.834, 0.9975, 0.0149], ["N", 0.665, 0.1668, 0.0148], ["N", 0.831, 0.5005, 0.0136], ["N", 0.9971, 0.8315, 0.0143], ["N", 0.0009, 0.3322, 0.0149], ["Ga", 0.167, 0.6655, 0.0575], ["Ga", 0.3343, 0.0009, 0.0585], ["Ga", 0.1669, 0.1673, 0.0575], ["Ga", 0.3339, 0.5001, 0.0574], ["Ga", 0.5004, 0.8326, 0.0575], ["Ga", 0.5005, 0.3342, 0.0574], ["Ga", 0.6662, 0.6662, 0.0572], ["Ga", 0.8332, 0.9991, 0.0581], ["Ga", 0.6662, 0.1671, 0.0581], ["Ga", 0.833, 0.5003, 0.0572], ["Ga", 0.9985, 0.8328, 0.0578], ["Ga", 0.0009, 0.3337, 0.0579], ["N", 0.0, 0.5, 0.0722], ["N", 0.1667, 0.8333, 0.0722], ["N", 0.0, 0.0, 0.0722], ["N", 0.1667, 0.3333, 0.0722], ["N", 0.3333, 0.6667, 0.0722], ["N", 0.3333, 0.1667, 0.0722], ["N", 0.5, 0.5, 0.0722], ["N", 0.6667, 0.8333, 0.0722], ["N", 0.5, 0.0, 0.0722], ["N", 0.6667, 0.3333, 0.0722], ["N", 0.8333, 0.6667, 0.0722], ["N", 0.8333, 0.1667, 0.0722], ["Ga", 0.0, 0.5, 0.1158], ["Ga", 0.1667, 0.8333, 0.1158], ["Ga", 0.0, 0.0, 0.1158], ["Ga", 0.1667, 0.3333, 0.1158], ["Ga", 0.3333, 0.6667, 0.1158], ["Ga", 0.3333, 0.1667, 0.1158], ["Ga", 0.5, 0.5, 0.1158], ["Ga", 0.6667, 0.8333, 0.1158], ["Ga", 0.5, 0.0, 0.1158], ["Ga", 0.6667, 0.3333, 0.1158], ["Ga", 0.8333, 0.6667, 0.1158], ["Ga", 0.8333, 0.1667, 0.1158], ["N", 0.1667, 0.6667, 0.1301], ["N", 0.3333, 1.0, 0.1301], ["N", 0.1667, 0.1667, 0.1301], ["N", 0.3333, 0.5, 0.1301], ["N", 0.5, 0.8333, 0.1301], ["N", 0.5, 0.3333, 0.1301], ["N", 0.6667, 0.6667, 0.1301], ["N", 0.8333, 1.0, 0.1301], ["N", 0.6667, 0.1667, 0.1301], ["N", 0.8333, 0.5, 0.1301], ["N", 0.0, 0.8333, 0.1301], ["N", 1.0, 0.3333, 0.1301], ["Ga", 0.1667, 0.6667, 0.1737], ["Ga", 0.3333, 1.0, 0.1737], ["Ga", 0.1667, 0.1667, 0.1737], ["Ga", 0.3333, 0.5, 0.1737], ["Ga", 0.5, 0.8333, 0.1737], ["Ga", 0.5, 0.3333, 0.1737], ["Ga", 0.6667, 0.6667, 0.1737], ["Ga", 0.8333, 1.0, 0.1737], ["Ga", 0.6667, 0.1667, 0.1737], ["Ga", 0.8333, 0.5, 0.1737], ["Ga", 0.0, 0.8333, 0.1737], ["Ga", 1.0, 0.3333, 0.1737], ["N", 0.0, 0.5, 0.188], ["N", 0.1667, 0.8333, 0.188], ["N", 0.0, 0.0, 0.188], ["N", 0.1667, 0.3333, 0.188], ["N", 0.3333, 0.6667, 0.188], ["N", 0.3333, 0.1667, 0.188], ["N", 0.5, 0.5, 0.188], ["N", 0.6667, 0.8333, 0.188], ["N", 0.5, 0.0, 0.188], ["N", 0.6667, 0.3333, 0.188], ["N", 0.8333, 0.6667, 0.188], ["N", 0.8333, 0.1667, 0.188], ["Ga", 0.0, 0.5, 0.2316], ["Ga", 0.1667, 0.8333, 0.2316], ["Ga", 0.0, 0.0, 0.2316], ["Ga", 0.1667, 0.3333, 0.2316], ["Ga", 0.3333, 0.6667, 0.2316], ["Ga", 0.3333, 0.1667, 0.2316], ["Ga", 0.5, 0.5, 0.2316], ["Ga", 0.6667, 0.8333, 0.2316], ["Ga", 0.5, 0.0, 0.2316], ["Ga", 0.6667, 0.3333, 0.2316], ["Ga", 0.8333, 0.6667, 0.2316], ["Ga", 0.8333, 0.1667, 0.2316], ["N", 0.1667, 0.6667, 0.2458], ["N", 0.3333, 1.0, 0.2458], ["N", 0.1667, 0.1667, 0.2458], ["N", 0.3333, 0.5, 0.2458], ["N", 0.5, 0.8333, 0.2458], ["N", 0.5, 0.3333, 0.2458], ["N", 0.6667, 0.6667, 0.2458], ["N", 0.8333, 1.0, 0.2458], ["N", 0.6667, 0.1667, 0.2458], ["N", 0.8333, 0.5, 0.2458], ["N", 0.0, 0.8333, 0.2458], ["N", 1.0, 0.3333, 0.2458], ["H", 0.3333, 1.0, 0.2686], ["H", 0.1667, 0.1667, 0.2686], ["H", 0.3333, 0.5, 0.2686], ["H", 0.5, 0.8333, 0.2686], ["H", 0.6667, 0.6667, 0.2686], ["H", 0.6667, 0.1667, 0.2686], ["H", 0.8333, 0.5, 0.2686], ["H", 0.0, 0.8333, 0.2686], ["H", 1.0, 0.3333, 0.2686], ["O", 0.7623, 0.6973, 0.8752], ["Hf", 0.1509, 0.7077, 0.8869], ["Hf", 0.1587, 0.5183, 0.6939], ["O", 0.6812, 0.9778, 0.9087], ["Hf", 0.3624, 0.405, 0.8147], ["O", 0.2863, 0.8112, 0.8493], ["O", 0.6531, 0.3172, 0.9576], ["O", 0.3714, 0.1804, 0.6635], ["O", 0.5195, 0.9927, 0.7207], ["O", 0.8744, 0.8763, 0.9112], ["O", 0.3885, 0.871, 0.9045], ["O", 0.5856, 0.7686, 0.7193], ["O", 0.8204, 0.3724, 0.8968], ["O", 0.9718, 0.6602, 0.9114], ["O", 0.9294, 0.1904, 0.7893], ["Hf", 0.2909, 0.2003, 0.8729], ["O", 0.8383, 0.6573, 0.6681], ["O", 0.6741, 0.0261, 0.7762], ["Hf", 0.5034, 0.3338, 0.9327], ["O", 0.9538, 0.2303, 0.9125], ["O", 0.0819, 0.6321, 0.8098], ["O", 0.8338, 0.7973, 0.7263], ["O", 0.9086, 0.2906, 0.8384], ["Hf", 0.8633, 0.0475, 0.9314], ["Hf", 0.8375, 0.4718, 0.6969], ["O", 0.8053, 0.1209, 0.6663], ["O", 0.4905, 0.965, 0.6654], ["Sc", 0.9101, 0.4515, 0.8171], ["Hf", 0.3398, 0.9977, 0.9354], ["Hf", 0.9347, 0.898, 0.8626], ["O", 0.2833, 0.7142, 0.7267], ["O", 0.4357, 0.1551, 0.9035], ["Hf", 0.6372, 0.168, 0.7495], ["O", 0.1985, 0.2473, 0.8371], ["O", 0.6851, 0.2477, 0.7948], ["Sc", 0.8336, 0.3213, 0.9389], ["O", 0.357, 0.1636, 0.9593], ["Hf", 0.0492, 0.1047, 0.8044], ["O", 0.4454, 0.2818, 0.7957], ["Hf", 0.3411, 0.2492, 0.7563], ["O", 0.3586, 0.6657, 0.9576], ["Hf", 0.7022, 0.6815, 0.6935], ["O", 0.4628, 0.3687, 0.849], ["O", 0.6797, 0.8384, 0.9571], ["O", 0.0584, 0.0761, 0.7194], ["Hf", 0.1485, 0.8295, 0.8178], ["O", 0.9739, 0.4755, 0.9598], ["Hf", 0.5032, 0.3365, 0.6923], ["O", 0.4993, 0.4907, 0.9562], ["Hf", 0.3225, 0.8675, 0.6969], ["O", 0.826, 0.6891, 0.9568], ["O", 0.9789, 0.4774, 0.6661], ["Hf", 0.7527, 0.1065, 0.8199], ["O", 0.1954, 0.2947, 0.7826], ["O", 0.4302, 0.4655, 0.7642], ["O", 0.7734, 0.3024, 0.7223], ["O", 0.0195, 0.7635, 0.8577], ["Hf", 0.5205, 0.8379, 0.9328], ["O", 0.1957, 0.887, 0.6658], ["O", 0.3013, 0.8293, 0.7881], ["O", 0.9609, 0.4533, 0.7722], ["Hf", 0.6436, 0.9598, 0.6899], ["Hf", 0.0291, 0.9131, 0.7461], ["O", 0.3406, 0.3429, 0.9071], ["Hf", 0.3016, 0.4931, 0.9289], ["O", 0.5551, 0.919, 0.8347], ["O", 0.6687, 0.3393, 0.6676], ["O", 0.6773, 0.5035, 0.7134], ["O", 0.0261, 0.0458, 0.6642], ["Hf", 0.0081, 0.8332, 0.9366], ["O", 0.025, 0.5822, 0.7191], ["Sc", 0.1925, 0.0609, 0.688], ["O", 0.3217, 0.5072, 0.7086], ["Hf", 0.8292, 0.5491, 0.8779], ["O", 0.1728, 0.865, 0.9627], ["O", 0.7476, 0.4588, 0.8369], ["O", 0.6762, 0.8211, 0.6651], ["O", 0.7956, 0.0436, 0.7213], ["Sc", 0.985, 0.3629, 0.8794], ["Hf", 0.4643, 0.9921, 0.8657], ["O", 0.3155, 0.2564, 0.7119], ["O", 0.3718, 0.0904, 0.8464], ["O", 0.042, 0.3321, 0.7209], ["Hf", 0.6884, 0.6776, 0.9197], ["O", 0.0429, 0.7788, 0.774], ["Hf", 0.4126, 0.7594, 0.8106], ["O", 0.2314, 0.5503, 0.7706], ["O", 0.5034, 0.2308, 0.738], ["O", 0.6596, 0.4878, 0.9088], ["O", 0.06, 0.9503, 0.8248], ["O", 0.5273, 0.5052, 0.6684], ["Hf", 0.7218, 0.8943, 0.7551], ["O", 0.9001, 0.9431, 0.7755], ["O", 0.8106, 0.1457, 0.9623], ["O", 0.0935, 0.0639, 0.8818], ["Hf", 0.0592, 0.3503, 0.7644], ["O", 0.1833, 0.5424, 0.9016], ["O", 0.367, 0.5775, 0.8271], ["Hf", 0.5673, 0.2773, 0.8281], ["O", 0.2886, 0.687, 0.6678], ["O", 0.4792, 0.9689, 0.9598], ["Hf", 0.9787, 0.165, 0.693], ["O", 0.5387, 0.755, 0.7783], ["O", 0.8658, 0.0118, 0.8361], ["Hf", 0.4064, 0.614, 0.7438], ["O", 0.0084, 0.5414, 0.8619], ["O", 0.2041, 0.9333, 0.7207], ["O", 0.1779, 0.0676, 0.7735], ["O", 0.5045, 0.6643, 0.9116], ["O", 0.188, 0.3632, 0.9592], ["O", 0.1773, 0.8994, 0.9072], ["Hf", 0.1226, 0.6578, 0.7616], ["O", 0.6374, 0.1613, 0.8511], ["O", 0.9965, 0.9997, 0.9588], ["O", 0.1239, 0.337, 0.6671]]}, "definitions": "The barrier for holes is the channel's valence edge less the insulator's, and that for electrons is the insulator's conduction edge less the channel's. By our own rule, the glass's valence edge passes over one filled level for every 20 anions, which in oxides usually puts it 0.2 to 0.7 eV under the highest, and with nitrogen can put it further. Its conduction edge passes over up to as many empty levels that are spread over fewer than ten atoms.", "run_times": ["r²SCAN and HSE06 on the channel's crystal (4 atoms): 11 s on 16 vCPUs (Intel Xeon).", "melt, quench and vibrations of the glass with PET-MAD, 6 runs (106 atoms): 2,211 to 2,326 s each on 4 vCPUs (AMD EPYC).", "r²SCAN relaxation of the glass in the DFT code, 6 runs (106 atoms): 157 to 809 s each on 16 vCPUs (AMD EPYC, Intel Xeon).", "levels of the glass in the DFT code, once with HSE06 and twice with dielectric-dependent PBE0, 6 runs (106 atoms): 526 to 819 s each on 16 vCPUs (AMD EPYC, Intel Xeon).", "melt and quench of the insulator on the channel with PET-MAD, 10 runs (283 atoms): 843 to 2,110 s each on 16 vCPUs (AMD EPYC, Intel Xeon).", "r²SCAN relaxation of the stack in the DFT code, 10 runs (373 atoms): 414 to 1,133 s each on 16 vCPUs (AMD EPYC, Intel Xeon)."]}